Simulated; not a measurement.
{"material": "amorphous Sb₂₆Ge₁₂S₄₉Se₁₃", "nominal_atomic_percent": {"Ge": 12.0, "S": 49.0, "Sb": 26.0, "Se": 13.0}, "how_its_cells_were_made": "A learned potential (a NEP) cooled 6 melts of about 100 atoms (starting temperature 1200 K) at 0.7 K/ps, under 0.3 GPa, and another, PET-MAD, annealed them. VASP, in r²SCAN+rVV10 without spin, then relaxed each glass's atoms and volume at 0 K. The melts were cooled under a load, which was chosen to bring six trial glasses near their measured densities. So fast a quench leaves more disorder than a real glass has, and the composition may really crystallise or unmix.", "cell": "Number 6 of 6. One cell's values scatter about the glass's.", "atoms_in_the_cell": {"Ge": 12, "S": 49, "Sb": 26, "Se": 13}, "structure": {"method": "A learned potential's quench, last relaxed in r²SCAN+rVV10 by our DFT code.", "cubic_cell_side_angstrom": 14.309, "positions_angstrom": {"Ge": [[2.75, 7.65, 1.58], [8.43, 13.26, 7.42], [9.85, 2.31, 12.16], [6.36, 6.45, 11.62], [13.67, 7.99, 1.02], [3.13, 10.31, 2.91], [3.57, 11.86, 9.11], [6.58, 3.31, 12.67], [9.99, 9.25, 4.87], [10.8, 11.48, 7.7], [1.21, 5.35, 7.58], [1.72, 9.0, 7.71]], "S": [[10.79, 4.49, 7.43], [7.42, 4.3, 0.16], [5.65, 7.56, 9.84], [2.1, 8.45, 3.58], [13.88, 5.82, 8.99], [6.64, 13.58, 6.24], [3.64, 9.57, 0.85], [8.03, 2.89, 11.04], [12.2, 11.94, 9.39], [2.5, 7.08, 6.96], [5.33, 13.55, 1.8], [10.35, 10.03, 11.76], [14.26, 9.26, 9.0], [10.86, 10.21, 3.02], [9.13, 1.71, 5.51], [5.15, 4.58, 11.55], [13.91, 2.94, 1.25], [4.04, 4.65, 5.02], [10.41, 2.46, 2.06], [1.1, 6.81, 0.31], [11.26, 1.27, 10.81], [2.92, 13.32, 7.59], [4.11, 5.93, 1.78], [8.2, 10.47, 5.11], [13.1, 7.41, 3.08], [8.7, 7.94, 7.91], [3.72, 9.73, 8.46], [14.03, 10.18, 1.19], [2.06, 12.23, 2.88], [1.29, 10.37, 6.02], [9.79, 7.07, 4.52], [0.03, 4.64, 5.83], [2.5, 3.8, 8.47], [6.14, 7.43, 5.58], [8.59, 6.44, 11.59], [12.71, 2.01, 4.49], [4.84, 10.81, 4.24], [8.32, 0.35, 9.15], [12.12, 7.78, 13.74], [8.72, 8.95, 0.35], [8.76, 11.28, 8.59], [10.99, 4.03, 12.95], [14.12, 13.56, 5.6], [5.68, 12.13, 9.65], [3.24, 1.49, 10.75], [5.59, 1.62, 13.67], [2.31, 7.88, 11.38], [10.43, 13.26, 6.42], [12.55, 12.54, 12.7]], "Sb": [[3.69, 2.78, 6.54], [8.36, 1.23, 1.6], [12.46, 3.33, 9.8], [4.41, 9.1, 11.29], [1.72, 2.71, 0.03], [5.87, 0.34, 9.13], [0.16, 1.75, 6.18], [12.38, 6.06, 6.88], [7.78, 9.66, 12.53], [0.69, 9.68, 11.3], [0.92, 0.81, 11.1], [7.03, 11.74, 1.7], [0.63, 12.29, 7.46], [9.91, 3.64, 4.16], [10.97, 9.96, 14.21], [10.6, 12.51, 11.17], [9.35, 5.68, 13.84], [4.87, 0.01, 11.94], [14.21, 1.02, 2.81], [2.47, 4.62, 3.14], [13.26, 9.86, 3.55], [4.15, 13.15, 3.93], [12.53, 0.44, 13.85], [6.93, 9.32, 6.95], [8.13, 6.18, 6.24], [6.78, 2.05, 5.11]], "Se": [[12.52, 13.63, 1.84], [9.06, 13.17, 2.43], [3.21, 2.32, 2.2], [13.06, 1.3, 8.26], [5.58, 7.8, 13.4], [7.43, 4.28, 3.73], [6.1, 3.2, 7.41], [1.24, 0.2, 13.71], [7.07, 12.02, 13.38], [0.23, 3.25, 11.47], [11.68, 9.59, 6.58], [2.15, 11.86, 11.06], [9.48, 0.47, 13.63]]}}, "density": {"method": "The volume that VASP's r²SCAN+rVV10 gave after the learned potential's quench.", "known_error": "It was about 4% under the measured density in 32 chalcogenide glasses and films.", "g_per_cm3": 3.76}, "thermal_conductivity": {"method": "Calculated by the harmonic theory of Allen and Feldman, in r²SCAN+rVV10 without spin, by our plane-wave PAW DFT code. That relaxed the cell's atoms again at its volume, to 0.003 eV/Å, and found its force constants by perturbation theory, at 300 eV and Γ. They were interpolated to 4×4×4 wavevectors, with the long-ranged forces of the Born charges. A mode's diffusivity sums its couplings to the others by the heat flux, and we gave that sum's delta function a Gaussian's standard deviation of 0.48 meV, which is four spacings of the lower half of the modes. The modes have Bose–Einstein statistics, and the structure is frozen at every temperature. Anharmonicity, the long free paths of sound waves, any electrons' heat and a film's interfaces are left out.", "known_error": "It usually reads low, and it failed its check on changes. For about 35 chalcogenide glasses and films at room temperature, it gave a median of about 0.75 of the measured value, and 0.6 to 1.15 for eight in ten. Most bulk selenides read about 0.7, as did Ge₂Sb₂Te₅, the best-measured film, while one laboratory's films and two Te-rich glasses mostly read high. It followed the changes among bulk Ge–Ga–Se glasses, but among like tellurides it did worse than assuming none. Other temperatures are unchecked, and many such glasses soften or crystallise below 600 K.", "cautions": ["Some of these results are doubtful; see the notes after them."], "at_300_k_w_per_m_k": 0.16, "along_x_y_and_z_at_300_k_w_per_m_k": [0.158, 0.172, 0.149], "by_temperature_w_per_m_k": {"100 K": 0.137, "150 K": 0.148, "200 K": 0.154, "250 K": 0.158, "300 K": 0.16, "400 K": 0.162, "500 K": 0.163, "600 K": 0.163}, "notes_on_the_results": {"cautions": ["In this cell, some interpolated modes away from Γ are imaginary, and are left out."]}}, "dielectric_response": {"method": "Perturbation theory in r²SCAN+rVV10 by our DFT code, on one shifted k-point, with the ions' part from the harmonic modes at Γ. One soft mode can dominate that part in a cell.", "known_error": "These weren't checked against measurements, and defect levels in a quenched cell's gap can inflate them. In 99 chalcogenide cells the electronic constant was a median 6% above that of a method in VASP, and the static one 9%.", "electronic_dielectric_constant": 6.41, "static_dielectric_constant": 13.1, "mean_born_charges_e": {"Ge": 2.66, "S": -1.67, "Sb": 2.75, "Se": -1.66}}, "run_times": ["r²SCAN+rVV10 relaxation, perturbation theory with a field and Allen–Feldman sums in our DFT code (100 atoms): 805 s on 16 vCPUs (AMD EPYC)."]}